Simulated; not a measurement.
{"formula": "BaHgS2", "space_group": "Pmc2_1", "property": "relaxed structure and ground state", "method": {"name": "r²SCAN", "program": "VASP 6.6.1", "in_general": "The crystal is relaxed with density functional theory in VASP, a plane-wave PAW code, using r²SCAN, a meta-GGA functional, with spin. DFT starts from a learned potential's guess (PET-MAD or PET-OMat) where that lies near the starting structure, and from the starting structure too where the guess goes far. A few collinear magnetic orders are tried wherever a moment survives, and the relaxation keeps the starting symmetry unless such an order lowers it. All this is at 0 K, for perfectly ordered crystals, without zero-point energy, spin–orbit coupling, a Hubbard U or long-range dispersion forces. VASP gives the energies, forces and stresses, and our own optimiser moves the atoms and the cell, with the stress corrected for the finite cutoff."}, "structure": {"cell": {"a": 4.251, "b": 14.477, "c": 7.398}, "sites": [["Ba", "2a", 0, 0.1009, 0], ["Ba", "2a", 0, 0.3902, 0.3238], ["Hg", "2b", 0.5, 0.1415, 0.5041], ["Hg", "2b", 0.5, 0.3533, 0.8405], ["S", "2a", 0, 0.2217, 0.6131], ["S", "2b", 0.5, 0.0165, 0.2756], ["S", "2b", 0.5, 0.2628, 0.1041], ["S", "2b", 0.5, 0.4681, 0.6159]], "relaxed_in": "r²SCAN", "starting_structure": "a measured one from the Crystallography Open Database", "before_relaxation": {"space_group": "Pmc2_1", "cell": {"a": 4.217, "b": 14.409, "c": 7.335}, "sites": [["Ba", "2a", 0, 0.102, 0], ["Ba", "2a", 0, 0.391, 0.3233], ["Hg", "2b", 0.5, 0.1409, 0.5019], ["Hg", "2b", 0.5, 0.351, 0.8359], ["S", "2a", 0, 0.222, 0.6129], ["S", "2b", 0.5, 0.0164, 0.2757], ["S", "2b", 0.5, 0.2628, 0.1047], ["S", "2b", 0.5, 0.4682, 0.6138]]}}, "values": {"volume_Å3_per_atom": 28.46, "density_g_per_cm3": 5.86, "formation_energy_eV_per_atom": -1.393, "cohesive_energy_eV_per_atom": 3.48, "band_gap_eV": 1.47, "least_direct_gap_eV": 1.52, "magnetic_order": "none"}, "measured": ["Measured at an unlisted temperature: a = 4.217 Å, b = 14.409 Å and c = 7.335 Å (Wu et al., Inorganic Chemistry, 2015; COD 4342638). The relaxed volume is 2.1% larger. In the measured cell, the relaxed fractional coordinates put every atom within 0.05 Å of its measured place."], "notes_on_the_results": {"notes": ["Relaxed BaHgS₂: space group Pmc2_1, 16 atoms in the primitive cell, 28.46 Å³ per atom, 5.86 g/cm³", "Neighbours: Ba1 has 7 S (4 at 3.19, 2 at 3.26 and 1 at 3.35 Å). Ba2 has 7 S (2 at 3.23, 3 at 3.25 and 2 at 3.33 Å). Hg1 has 4 S (1 at 2.48, 2 at 2.55 and 1 at 3.04 Å) [HgS₄, with angles of 84, 98, 113 and 123°; 1 more S at 3.44 Å]. Hg2 has 2 S at 2.35 Å (169° apart) [3 more S at 3.29 to 3.31 Å]. S1 has 2 Hg at 2.55 Å (113° apart) and 2 Ba at 3.25 and 3.35 Å. S2 has 2 Hg at 2.48 and 3.04 Å and 4 Ba at 3.19 Å. S3 and S4 have 1 Hg at 2.35 Å and 4 Ba at 3.23 to 3.33 Å. The shortest Hg–Hg distance is 3.95 Å.", "Formation energy: −1.393 eV per atom, from bcc Ba (space group Im-3m), solid Hg (space group R-3m) and orthorhombic S₈ (space group Fddd).", "Magnetism: no moments survive from a start with parallel spins.", "Band gap (r²SCAN): 1.47 eV, indirect, from a point near k = (0.05, 0, 0) to the zone-boundary point k = (0, 0.5, 0). At their nearest, the two edges' k-points lie 0.23 Å⁻¹ apart. The least direct gap is 1.52 eV, at the zone-boundary point k = (0, 0.5, 0). Here k is in the reciprocal axes of the conventional cell."]}, "run_times": {"this_calculation": ["VASP, r²SCAN single point, 2 runs (16 atoms): 5.2 min (12 k-points, spin-polarised, light settings) and 7.6 min (40 k-points) on 4 vCPUs (Intel Xeon).", "The learned potential PET-OMat, finite-difference Hessian to precondition DFT's relaxation (16 atoms): 9 s on 4 vCPUs (AMD EPYC).", "VASP, r²SCAN relaxation (16 atoms, 12 k-points, 3 steps): 3.4 min on 16 vCPUs (Intel Xeon).", "VASP, r²SCAN single point with band energies (16 atoms, 24 k-points, bands at 59 k-points): 6.4 min on 16 vCPUs (Intel Xeon).", "Together these used 3.5 vCPU-hours."]}}